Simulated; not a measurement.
{"formula": "P2Te2O9", "space_group": "Cc", "property": "Seebeck coefficient against doping and temperature", "of": {"carriers": "holes"}, "method": {"name": "Boltzmann equation at a constant relaxation time, on r²SCAN's bands with spin–orbit coupling", "program": "The DFT code and BoltzTraP2 26.3.1", "known_error": "In our only tests with gaps over 1 eV in r²SCAN, on three oxides and TiCoSb, whose gaps reach 2.2 eV, it fell short of all 14 measured coefficients, typically by a third. Our checks add no k-points between the lines that a note describes, so a value can occasionally be off by several times what they show, above all where many bands cross near an edge, as in a supercell."}, "notes": ["Each mass is that of one parabolic band with as many holes and the same conductivity or Seebeck coefficient.", "The values without an axis are for grains of all orientations side by side. In so low a symmetry the axes are the conductivity's principal ones, which are found anew at each doping and temperature.", "While one sign of carrier conducts, the coefficient depends on how the relaxation time changes with energy, and not on its length. The second set of values has scattering in proportion to the density of states, which in doped crystals missed measurements by more, nearly always falling short, and sometimes had the wrong sign.", "Doping only moves the Fermi level in the static crystal's bands, which is crude at 10²¹ per cm³. Phonon drag and polarons are left out, and whether the crystal can be so doped or so heated isn't calculated.", "The remaining notes are on the crystal's structure and ground state.", "The gap in r²SCAN is typically 20 to 30% too narrow, by our tests.", "With spin–orbit coupling a gap in r²SCAN is usually too narrow, so it needn't be nearer the real one than the gap without."], "caution": "Some of these results are doubtful; see the notes after them.", "values": {"net_doping_per_cm3": [1e+18, 1e+19, 1e+20, 1e+21], "seebeck_coefficient_microvolt_per_K": {"300 K": [652, 455, 263, 105], "600 K": [747, 548, 351, 162], "900 K": [789, 590, 392, 196]}, "seebeck_coefficient_with_scattering_by_density_of_states_microvolt_per_K": {"300 K": [575, 377, 183, 20], "600 K": [677, 479, 282, 99], "900 K": [738, 540, 343, 154]}, "seebeck_coefficient_by_axis_microvolt_per_K": {"best conducting": {"300 K": [630, 432, 240, 110], "600 K": [728, 530, 333, 175], "900 K": [808, 609, 412, 218]}, "second": {"300 K": [655, 457, 266, 87], "600 K": [753, 554, 358, 145], "900 K": [772, 574, 376, 180]}, "third": {"300 K": [692, 494, 301, 119], "600 K": [764, 565, 366, 164], "900 K": [784, 586, 387, 186]}}, "conductivity_over_relaxation_time_1e18_per_ohm_m_s": {"300 K": [0.0083, 0.082, 0.79, 5.7], "600 K": [0.0046, 0.046, 0.45, 3.7], "900 K": [0.0032, 0.032, 0.31, 2.7]}, "conductivity_over_relaxation_time_by_axis_1e18_per_ohm_m_s": {"best conducting": {"300 K": [0.011, 0.11, 1.0, 6.1], "600 K": [0.0051, 0.05, 0.49, 4.0], "900 K": [0.0035, 0.035, 0.34, 3.1]}, "second": {"300 K": [0.0084, 0.084, 0.81, 6.0], "600 K": [0.0048, 0.048, 0.47, 3.8], "900 K": [0.0032, 0.032, 0.31, 2.7]}, "third": {"300 K": [0.0056, 0.056, 0.57, 5.1], "600 K": [0.004, 0.04, 0.4, 3.4], "900 K": [0.0028, 0.028, 0.28, 2.4]}}, "fermi_level_below_the_valence_band_top_eV": {"300 K": [-0.13, -0.07, -0.01, 0.07], "600 K": [-0.34, -0.22, -0.1, 0.03], "900 K": [-0.57, -0.39, -0.21, -0.02]}, "conductivity_mass_in_electron_masses": {"300 K": [3.4, 3.4, 3.6, 4.9], "600 K": [6.1, 6.1, 6.2, 7.6], "900 K": [8.9, 8.9, 9.1, 10]}, "seebeck_mass_in_electron_masses": {"300 K": [3.4, 3.4, 3.5, 3.8], "600 K": [3.6, 3.6, 3.6, 3.4], "900 K": [3.3, 3.3, 3.3, 3.1]}, "highest_power_factor_over_relaxation_time_1e10_W_per_m_K2_s": {"300 K": 7.4, "600 K": 10, "900 K": 11}, "doping_at_that_power_factor_per_cm3": {"300 K": 4e+20, "600 K": 7e+20, "900 K": 1e+21}, "seebeck_coefficient_at_that_power_factor_microvolt_per_K": {"300 K": 156, "600 K": 189, "900 K": 196}, "gap_of_these_bands_eV": 4.08}, "structure": {"cell": {"a": 5.373, "b": 13.675, "c": 9.606, "beta": 103.4}, "sites": [["P", "4a", 0, 0.0971, 0], ["P", "4a", 0.0588, 0.1832, 0.5913], ["Te", "4a", 0.0252, 0.4697, 0.0574], ["Te", "4a", 0.256, 0.2104, 0.2947], ["O", "4a", 0.0051, 0.2039, 0.9519], ["O", "4a", 0.0103, 0.1909, 0.4268], ["O", "4a", 0.0411, 0.2831, 0.6618], ["O", "4a", 0.0736, 0.0934, 0.1651], ["O", "4a", 0.1932, 0.0352, 0.9415], ["O", "4a", 0.2297, 0.4455, 0.4416], ["O", "4a", 0.3296, 0.1407, 0.6469], ["O", "4a", 0.3566, 0.3842, 0.1314], ["O", "4a", 0.4754, 0.1082, 0.3872]], "relaxed_in": "r²SCAN", "starting_structure": "a measured one from the Crystallography Open Database"}, "ground_state": {"method": "r²SCAN", "program": "dft", "energy_above_hull_meV_per_atom": 0, "magnetic_order": "none"}, "notes_on_the_results": {"notes": ["The bands have a gap of 4.08 eV, against a gap of 4.22 eV without spin–orbit coupling.", "Within 0.3 eV of their top, the valence bands have maxima at the zone-boundary point k = (0, 1, 0) (one valley), at a point near k = (0.44, 0, 0.12) (2 valleys, 0.07 eV lower), at the zone-boundary point k = (0, 1, 0.5) (one valley, in one spin–orbit branch, 0.14 eV lower), at a point near k = (0.44, 0, −0.25) (2 valleys, in one spin–orbit branch, 0.15 eV lower) and further off at other points. Here k is in the reciprocal axes of the conventional cell. Valleys with a barrier of under 15 meV between them count as one. Where the coupling parts the spins, a valley that is named for a point may lie beside it. Where two bands cross, the interpolation can make the crossing look like a valley.", "The sums count the calculated bands' states within 1.2 eV of the band edges, with BoltzTraP2's limit on the Fermi function's argument (fd._FD_XMAX) set to 60. For the second set, our script finds the mean squared velocity at each energy in bins of 0.005 meV, on up to eight randomly shifted k-meshes.", "BoltzTraP2 interpolated the bands from 263 k-points that symmetry leaves distinct, and misses further points near the edges by about 1 meV. The crystal's lattice planes lie up to 9.3 Å apart, so each k-point near a band edge was put on a line of 12 across the zone, at right angles to those planes. As a check, the sums were repeated with lines of half as many, and with a Fourier series that is smoother from one line to the next, each time with other random shifts. That changes the given tables of Seebeck coefficients and conductivities by 2% or less, with a coefficient's size taken as at least 86 μV/K and at most 500.", "The highest power factor is sought among the dopings of 10¹⁷ to 10²¹ per cm³ that give the coefficient the carriers' own sign, and leave the Fermi level within 0.5 eV of the gap. At 900 K it is still rising at one of those limits."]}, "run_times": {"this_property": ["r²SCAN+SOC single point with band energies, 2 runs (26 atoms, 30 k-points): 48 s (bands at 39 k-points) and 72 s (bands at 67 k-points) on 16 vCPUs (AMD EPYC).", "r²SCAN+SOC single point with band energies (26 atoms, 30 k-points, bands at 191 k-points): 7.0 min on 16 vCPUs (Intel Xeon).", "BoltzTraP2, band interpolation and Boltzmann transport, 3 runs (26 atoms, 30 bands): from 33 s (134 irreducible k-points) to 37 s (263 irreducible k-points) on 4 vCPUs (AMD EPYC), summing to 1.8 min.", "BoltzTraP2, band interpolation and search for valleys (26 atoms, 30 bands, 78 irreducible k-points): 3 s on 4 vCPUs (AMD EPYC).", "Together these used 2.5 vCPU-hours."]}}